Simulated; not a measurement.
{"series": "Core levels after adsorption of water and the alcohols, ROH, on bare wurtzite ZnO(10-10)", "what_changes": "the group R", "about": "These values are gathered from the members' own records, and the series may have further members that aren't given here. A pair of members is compared in the methods that have both. The methods disagree on it if two put it in opposite orders, each by more than any stated margin, and it's otherwise too close to tell if one is within that margin. Signs are counted likewise. A percentage is null where the mean size is within the margin. Agreement between methods doesn't show that they're right.", "quantities": [{"quantity": "O 1s binding energy from the clean face's vacuum level, in eV", "methods_and_checks": ["Plane-wave PAW DFT in VASP 6.6.1, as the difference of total energies with and without a core hole, corrected on a surface for the hole's periodic images. Each functional takes the same structure, which r²SCAN+rVV10 in our DFT code relaxed, mostly from a learned potential's proposal. Each element's binding energies are tied to one measured line, so the functionals' agreement on their size shows little, and it's their changes between members that test them. The runs have a frozen core, and on our test molecules r²SCAN's 2p shifts of Al, Si, P and S were on average 6 to 7% larger than all-electron PySCF's, by up to 0.6 eV, and some metals' were off by as large a share or more. A small shift whose initial- and final-state parts nearly cancel can be off by a larger one. A member with unlike atoms of an element gives the sort that its note names. Unless the quantity names an element, that atom can be of another element from one member to the next, as the one that binds comes first. Outside metals each face has its own zero, its vacuum level, so a change of binding energy between faces includes that of their potentials, and spectra wouldn't show it as it stands. Members can differ in their site and coverage, and their own records have the known errors."], "members": [{"member": "MeOH", "note": "1s of O in MeOH, bonded to H and C, and to Zn of the surface", "r²SCAN": 538.07, "HSE06": 538.08, "PBEsol": 538.08}, {"member": "EtOH", "note": "1s of O in EtOH, bonded to H and C, and to Zn of the surface", "r²SCAN": 537.93, "HSE06": 537.92, "PBEsol": 537.95}], "agreement": {"margin": 0.1, "all methods": {"on_each_member's_sign": {"agree": 2, "disagree": 0}, "on_each_pair's_order": {"agree": 1, "disagree": 0}}, "HSE06 against r²SCAN": {"on_each_member's_sign": {"agree": 2, "disagree": 0}, "on_each_pair's_order": {"agree": 1, "disagree": 0}, "mean_difference": 0.0, "mean_absolute_difference_as_percent_of_the_mean_size": 0.0, "mean_absolute_difference_in_changes_between_members_as_percent_of_their_mean_size": 14.3}, "PBEsol against r²SCAN": {"on_each_member's_sign": {"agree": 2, "disagree": 0}, "on_each_pair's_order": {"agree": 1, "disagree": 0}, "mean_difference": 0.015, "mean_absolute_difference_as_percent_of_the_mean_size": 0.0, "mean_absolute_difference_in_changes_between_members_as_percent_of_their_mean_size": 7.1}}}, {"quantity": "shift of the named atom's line from the free molecule's, in eV", "methods_and_checks": ["Plane-wave PAW DFT in VASP 6.6.1, as the difference of total energies with and without a core hole, corrected on a surface for the hole's periodic images. Each functional takes the same structure, which r²SCAN+rVV10 in our DFT code relaxed, mostly from a learned potential's proposal. Each element's binding energies are tied to one measured line, so the functionals' agreement on their size shows little, and it's their changes between members that test them. The runs have a frozen core, and on our test molecules r²SCAN's 2p shifts of Al, Si, P and S were on average 6 to 7% larger than all-electron PySCF's, by up to 0.6 eV, and some metals' were off by as large a share or more. A small shift whose initial- and final-state parts nearly cancel can be off by a larger one. A member with unlike atoms of an element gives the sort that its note names. Unless the quantity names an element, that atom can be of another element from one member to the next, as the one that binds comes first. Outside metals each face has its own zero, its vacuum level, so a change of binding energy between faces includes that of their potentials, and spectra wouldn't show it as it stands. Members can differ in their site and coverage, and their own records have the known errors."], "members": [{"member": "MeOH", "note": "1s of O in MeOH, bonded to H and C, and to Zn of the surface; counted from free MeOH's O bonded to H and C", "r²SCAN": -1.03, "HSE06": -1.02, "PBEsol": -1.1}, {"member": "EtOH", "note": "1s of O in EtOH, bonded to H and C, and to Zn of the surface; counted from free EtOH's O bonded to H and C", "r²SCAN": -0.84, "HSE06": -0.84, "PBEsol": -0.89}], "agreement": {"margin": 0.1, "all methods": {"on_each_member's_sign": {"agree": 2, "disagree": 0}, "on_each_pair's_order": {"agree": 1, "disagree": 0}}, "HSE06 against r²SCAN": {"on_each_member's_sign": {"agree": 2, "disagree": 0}, "on_each_pair's_order": {"agree": 1, "disagree": 0}, "mean_difference": 0.005, "mean_absolute_difference_as_percent_of_the_mean_size": 0.5, "mean_absolute_difference_in_changes_between_members_as_percent_of_their_mean_size": 5.3}, "PBEsol against r²SCAN": {"on_each_member's_sign": {"agree": 2, "disagree": 0}, "on_each_pair's_order": {"agree": 1, "disagree": 0}, "mean_difference": -0.06, "mean_absolute_difference_as_percent_of_the_mean_size": 6.4, "mean_absolute_difference_in_changes_between_members_as_percent_of_their_mean_size": 10.5}}}, {"quantity": "C 1s binding energy from the clean face's vacuum level, in eV", "methods_and_checks": ["Plane-wave PAW DFT in VASP 6.6.1, as the difference of total energies with and without a core hole, corrected on a surface for the hole's periodic images. Each functional takes the same structure, which r²SCAN+rVV10 in our DFT code relaxed, mostly from a learned potential's proposal. Each element's binding energies are tied to one measured line, so the functionals' agreement on their size shows little, and it's their changes between members that test them. The runs have a frozen core, and on our test molecules r²SCAN's 2p shifts of Al, Si, P and S were on average 6 to 7% larger than all-electron PySCF's, by up to 0.6 eV, and some metals' were off by as large a share or more. A small shift whose initial- and final-state parts nearly cancel can be off by a larger one. A member with unlike atoms of an element gives the sort that its note names. Unless the quantity names an element, that atom can be of another element from one member to the next, as the one that binds comes first. Outside metals each face has its own zero, its vacuum level, so a change of binding energy between faces includes that of their potentials, and spectra wouldn't show it as it stands. Members can differ in their site and coverage, and their own records have the known errors."], "members": [{"member": "MeOH", "note": "1s of C in MeOH, bonded to 3 H and O", "r²SCAN": 291.81, "HSE06": 291.89, "PBEsol": 291.67}, {"member": "EtOH", "note": "1s of C in EtOH, bonded to 2 H, O and C", "r²SCAN": 292.03, "HSE06": 292.11, "PBEsol": 291.95}], "agreement": {"margin": 0.1, "all methods": {"on_each_member's_sign": {"agree": 2, "disagree": 0}, "on_each_pair's_order": {"agree": 1, "disagree": 0}}, "HSE06 against r²SCAN": {"on_each_member's_sign": {"agree": 2, "disagree": 0}, "on_each_pair's_order": {"agree": 1, "disagree": 0}, "mean_difference": 0.08, "mean_absolute_difference_as_percent_of_the_mean_size": 0.0, "mean_absolute_difference_in_changes_between_members_as_percent_of_their_mean_size": 0.0}, "PBEsol against r²SCAN": {"on_each_member's_sign": {"agree": 2, "disagree": 0}, "on_each_pair's_order": {"agree": 1, "disagree": 0}, "mean_difference": -0.11, "mean_absolute_difference_as_percent_of_the_mean_size": 0.0, "mean_absolute_difference_in_changes_between_members_as_percent_of_their_mean_size": 27.3}}}, {"quantity": "shift from the substrate's own line, of a surface atom that the species has changed, in eV", "methods_and_checks": ["Plane-wave PAW DFT in VASP 6.6.1, as the difference of total energies with and without a core hole, corrected on a surface for the hole's periodic images. Each functional takes the same structure, which r²SCAN+rVV10 in our DFT code relaxed, mostly from a learned potential's proposal. Each element's binding energies are tied to one measured line, so the functionals' agreement on their size shows little, and it's their changes between members that test them. The runs have a frozen core, and on our test molecules r²SCAN's 2p shifts of Al, Si, P and S were on average 6 to 7% larger than all-electron PySCF's, by up to 0.6 eV, and some metals' were off by as large a share or more. A small shift whose initial- and final-state parts nearly cancel can be off by a larger one. A member with unlike atoms of an element gives the sort that its note names. Unless the quantity names an element, that atom can be of another element from one member to the next, as the one that binds comes first. Outside metals each face has its own zero, its vacuum level, so a change of binding energy between faces includes that of their potentials, and spectra wouldn't show it as it stands. Members can differ in their site and coverage, and their own records have the known errors."], "members": [{"member": "MeOH", "note": "2p3/2 of surface Zn bonded to 3 O, and to O of the species", "r²SCAN": 0.19, "HSE06": 0.2, "PBEsol": 0.2}, {"member": "EtOH", "note": "2p3/2 of surface Zn bonded to 3 O, and to O of the species", "r²SCAN": 0.2, "HSE06": 0.2, "PBEsol": 0.21}], "agreement": {"margin": 0.1, "all methods": {"on_each_member's_sign": {"agree": 2, "disagree": 0}, "on_each_pair's_order": {"agree": 0, "disagree": 0, "too_close_to_tell": 1}}, "HSE06 against r²SCAN": {"on_each_member's_sign": {"agree": 2, "disagree": 0}, "on_each_pair's_order": {"agree": 0, "disagree": 0, "too_close_to_tell": 1}, "mean_difference": 0.005, "mean_absolute_difference_as_percent_of_the_mean_size": 2.6, "mean_absolute_difference_in_changes_between_members_as_percent_of_their_mean_size": null}, "PBEsol against r²SCAN": {"on_each_member's_sign": {"agree": 2, "disagree": 0}, "on_each_pair's_order": {"agree": 0, "disagree": 0, "too_close_to_tell": 1}, "mean_difference": 0.01, "mean_absolute_difference_as_percent_of_the_mean_size": 5.1, "mean_absolute_difference_in_changes_between_members_as_percent_of_their_mean_size": null}}}]}